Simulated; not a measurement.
{"formula": "K2TiO3", "space_group": "Cmcm", "property": "dielectric response", "method": {"name": "r²SCAN perturbation theory, at 0 K", "program": "dft", "known_error": "In our tests against measurements, in r²SCAN, electronic permittivities under 5, in transition metals' compounds, were typically 10% off (4 crystals), and static ones under 20 were 4% off (85, mostly measured at room temperature)."}, "notes": ["The indices and the reflectance, at normal incidence, hold well below the gap and above the vibrations, and the polarisability is by Clausius and Mossotti's relation. A single permittivity is a mean over directions, and the single index and the reflectance follow from the mean electronic permittivity. The principal indices are listed lowest first, and the birefringence is their spread.", "Tensors have x along a and y in the plane of a and b, and a Born tensor is that of the atom at its site's listed position, with a row for each direction of the field. An element's sites are numbered in the structure's order.", "The listed frequencies are harmonic, at Γ and transverse, with each degenerate set given once. Stability away from Γ wasn't calculated.", "The remaining notes are on the crystal's structure and ground state.", "In a wide-gap oxide of Ti, V, Nb, Ta, Mo or W, the gap in r²SCAN is typically 0 to 15% below the measured edge of absorption, by our tests."], "structure": {"cell": {"a": 10.029, "b": 6.955, "c": 5.446}, "sites": [["K", "8g", 0.1624, 0.1482, 0.25], ["Ti", "4c", 0, 0.5852, 0.25], ["O", "4c", 0, 0.8379, 0.25], ["O", "8e", 0.3737, 0, 0]], "relaxed_in": "r²SCAN", "starting_structure": "a calculated one from the Materials Project"}, "values": {"static_permittivity": 12.8, "electronic_permittivity": 3.12, "ionic_permittivity": 9.65, "refractive_index": 1.77, "principal_refractive_indices": [1.68, 1.746, 1.868], "birefringence": 0.187, "reflectance_below_the_gap": 0.077, "electronic_polarisability_Å3_per_formula_unit": 9.39, "static_permittivity_tensor": [[7.17, 0, 0], [0, 6.91, 0], [0, 0, 24.2]], "electronic_permittivity_tensor": [[2.82, 0, 0], [0, 3.05, 0], [0, 0, 3.49]], "born_charges_e": [{"site": "K", "mean": 1.21, "tensor": [[1.27, -0.2, 0], [-0.12, 1.28, 0], [0, 0, 1.09]]}, {"site": "Ti", "mean": 3.59, "tensor": [[2.47, 0, 0], [0, 3.04, 0], [0, 0, 5.27]]}, {"site": "O1", "mean": -1.85, "tensor": [[-1.14, 0, 0], [0, -3.2, 0], [0, 0, -1.21]]}, {"site": "O2", "mean": -2.08, "tensor": [[-1.94, 0, 0], [0, -1.2, -0.5], [0, -0.88, -3.12]]}], "infrared_active_frequencies_cm-1": [54, 140, 142, 144, 180, 186, 267, 328, 361, 409, 583, 682, 764], "permittivity_that_each_adds": [4.25, 0.06, 0.38, 0.3, 0.86, 0.6, 0.0, 0.0, 2.61, 0.01, 0.29, 0.09, 0.21], "other_optical_frequencies_cm-1": [96, 102, 113, 133, 139, 143, 147, 150, 178, 214, 218, 288, 344, 418, 422, 443, 526, 587, 626, 818], "highest_polar_longitudinal_frequency_cm-1": 858}, "ground_state": {"method": "r²SCAN", "program": "dft", "energy_above_hull_meV_per_atom": 0, "magnetic_order": "none"}, "notes_on_the_results": {"notes": ["Of the 9.65 that the ions add to the mean permittivity, 4.25 comes from the vibration at 54 cm⁻¹ (kinetic energy 61% O and 31% K), 2.61 from that at 361 cm⁻¹ (61% O and 39% Ti) and 0.86 from that at 180 cm⁻¹ (68% K and 25% O). The polar vibrations' mean frequency, weighted by what each adds and taken over inverse squares, is 78 cm⁻¹.", "The lowest optical vibration's kinetic energy is 61% O and 31% K, and the highest one's 75% O and 25% Ti.", "The structure's symmetry forbids piezoelectricity."]}, "run_times": {"this_property": ["r²SCAN DFPT Γ-point phonons, permittivity and Born charges with their ground state (12 atoms, 75 k-points, further k-points of its own for the field's response): 27 s on 16 vCPUs (AMD EPYC)."]}}